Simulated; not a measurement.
{"formula": "CuInSiS4", "space_group": "I-4", "property": "electric field gradients and quadrupole couplings", "method": {"name": "r²SCAN", "program": "dft", "known_error": "In our tests on 74 crystals, 83 quadrupole couplings of various elements lay typically 10% from the measured ones, and within 25% four times in five, though small ones can be far off."}, "notes": ["The gradients are for atoms at rest. Vzz is the tensor's principal value of largest size. A coupling is the size of eQVzz/h, for the isotope's tabulated quadrupole moment Q (Stone, IAEA, INDC(NDS)-0833, 2021).", "Spin–orbit coupling is left out, which can move the gradients at and beside In. In our tests it moved some heavy elements' by next to nothing, and Bi's in Bi₂Se₃ by over half.", "The remaining notes are on the crystal's structure and ground state.", "r²SCAN puts Cu's and Ag's filled d levels too high, so such a compound's gap is typically 0.6 to 1.1 eV too narrow, and can close."], "values": {"sites": {"Cu": {"Vzz_1e21_V_per_m2": 0.67, "asymmetry": 0.0, "Vzz_axis": "along c", "isotope": "63Cu", "quadrupole_coupling_size_MHz": 3.59, "highest_NQR_line_MHz": 1.79}, "In": {"Vzz_1e21_V_per_m2": 2.16, "asymmetry": 0.0, "isotope": "115In", "quadrupole_coupling_size_MHz": 40.3, "highest_NQR_line_MHz": 6.72}, "Si": {"Vzz_1e21_V_per_m2": 0.5, "asymmetry": 0.0}, "S": {"Vzz_1e21_V_per_m2": -11.3, "asymmetry": 0.63, "isotope": "33S", "quadrupole_coupling_size_MHz": 19.0, "highest_NQR_line_MHz": 10.1}}}, "structure": {"cell": {"a": 5.597, "c": 9.74}, "sites": [["Cu", "2a", 0, 0, 0], ["In", "2b", 0, 0, 0.5], ["Si", "2c", 0, 0.5, 0.25], ["S", "8g", 0.2167, 0.2547, 0.1375]], "relaxed_in": "r²SCAN", "starting_structure": "a calculated one, made by putting other elements into a structure from the Materials Project or the Crystallography Open Database and relaxing it with the learned potential PET-OMat"}, "ground_state": {"method": "r²SCAN", "program": "dft", "energy_above_hull_meV_per_atom": 0, "magnetic_order": "none"}, "notes_on_the_results": {"notes": ["By Löwdin's projections, Cu's d orbitals hold 9.81 electrons, and dxy + dx²−y² − (dxz + dyz)/2 − dz² is +0.01, with z along the axis of Vzz. These counts move charge from anions to cations, so they compare only between sites with like neighbours, and to about 0.03 electron. A positive imbalance makes Vzz more positive, but uneven p orbitals, which aren't counted, often outweigh it."]}, "run_times": {"this_property": ["r²SCAN single point with electric field gradients (7 atoms, 245 k-points): 6 s on 4 vCPUs (AMD EPYC).", "r²SCAN single point (7 atoms, 245 k-points): 7 s on 4 vCPUs (AMD EPYC).", "Together these used 52 vCPU-seconds."]}}